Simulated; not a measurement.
{"series": "Permittivity and gap: rutile TiO₂ with 1 Al for Ti and 1 interstitial H in 8 formula units, in the lowest arrangement found, as a (101) film clamped to the lattice of an electrode", "what_changes": "the electrode", "about": "These values are gathered from the members' own records, and the series may have further members that aren't given here. A pair of members is compared in the methods that have both. The methods disagree on it if two put it in opposite orders, each by more than any stated margin, and it's otherwise too close to tell if one is within that margin. Signs are counted likewise. A percentage is null where the mean size is within the margin. Agreement between methods doesn't show that they're right.", "quantities": [{"quantity": "1000 over the static permittivity normal to the film", "methods_and_checks": ["DFT in VASP at 0 K, in small ordered cells, from structures that the learned potential PET-MAD proposed. Each functional has its own relaxations. A ferroelectric cell's permittivity is that of one frozen domain. So a dopant or strain that makes it more polar can lower it here, and yet raise it at room temperature, by bringing the Curie point nearer. No such permittivity has a check against measurements. Of the checks against measurements that bear on such cells, r²SCAN+rVV10 passed 1 and missed 4, as the members' records say. It missed the check of changes with doping and alloying. A doped cell is one arrangement in one shape of cell, either of which can decide the sign of a change. Undoped rutile TiO₂ is much too soft here. Its permittivity in r²SCAN+rVV10 is about 270 along a and 440 along c, against a measured 90 and 167 at room temperature, and 115 and 251 at 4 K (Samara and Peercy). So it probably turns polar too readily with strain or dopants. In PBEsol even the stress-free crystal distorts, by its vibration at (½, ½, ¼), which the real one doesn't."], "members": [{"member": "IrO₂", "note": "By formal charges, its ions' shifts give a polarisation in µC/cm² of 9 in r²SCAN+rVV10, 9.6 in PBEsol and 7.7 in the LDA. Since the film keeps the shear of its dopants' order, lengths in its plane differ by up to 1.4% in r²SCAN+rVV10 from those of an unsheared film on that electrode, whose permittivity could differ by tens of percent. Its own record lists a doubt.", "r²SCAN+rVV10": 8.4, "PBEsol": 5.9, "LDA": 8.3}, {"member": "MoO₂", "note": "By formal charges, its ions' shifts give a polarisation in µC/cm² of 22.6 in r²SCAN+rVV10, 23.6 in PBEsol and 20.9 in the LDA. Since the film keeps the shear of its dopants' order, lengths in its plane differ by up to 1.4% in r²SCAN+rVV10 from those of an unsheared film on that electrode, whose permittivity could differ by tens of percent. Its own record lists a doubt.", "r²SCAN+rVV10": 14.4, "PBEsol": 13.4, "LDA": 12.9}, {"member": "RuO₂", "note": "By formal charges, its ions' shifts give a polarisation in µC/cm² of 8.7 in r²SCAN+rVV10, 9.3 in PBEsol and 7.4 in the LDA. Since the film keeps the shear of its dopants' order, lengths in its plane differ by up to 1.4% in r²SCAN+rVV10 from those of an unsheared film on that electrode, whose permittivity could differ by tens of percent. Its own record lists a doubt.", "r²SCAN+rVV10": 8.6, "PBEsol": 6.4, "LDA": 8.7}, {"member": "SnO₂", "note": "By formal charges, its ions' shifts give a polarisation in µC/cm² of 21.8 in r²SCAN+rVV10, 24.2 in PBEsol and 21.5 in the LDA. Since the film keeps the shear of its dopants' order, lengths in its plane differ by up to 1.4% in r²SCAN+rVV10 from those of an unsheared film on that electrode, whose permittivity could differ by tens of percent. Its own record lists a doubt.", "r²SCAN+rVV10": 13.9, "PBEsol": 15.2, "LDA": 14.0}], "agreement": {"margin": 0.4, "all methods": {"on_each_member's_sign": {"agree": 4, "disagree": 0}, "on_each_pair's_order": {"agree": 4, "disagree": 1, "too_close_to_tell": 1}}, "PBEsol against r²SCAN+rVV10": {"on_each_member's_sign": {"agree": 4, "disagree": 0}, "on_each_pair's_order": {"agree": 4, "disagree": 1, "too_close_to_tell": 1}, "mean_difference": -1.1, "mean_absolute_difference_as_percent_of_the_mean_size": 15.5, "mean_absolute_difference_in_changes_between_members_as_percent_of_their_mean_size": 54.1}, "LDA against r²SCAN+rVV10": {"on_each_member's_sign": {"agree": 4, "disagree": 0}, "on_each_pair's_order": {"agree": 4, "disagree": 1, "too_close_to_tell": 1}, "mean_difference": -0.35, "mean_absolute_difference_as_percent_of_the_mean_size": 4.0, "mean_absolute_difference_in_changes_between_members_as_percent_of_their_mean_size": 21.5}}}, {"quantity": "1000 over the mean static permittivity", "methods_and_checks": ["DFT in VASP at 0 K, in small ordered cells, from structures that the learned potential PET-MAD proposed. Each functional has its own relaxations. A ferroelectric cell's permittivity is that of one frozen domain. So a dopant or strain that makes it more polar can lower it here, and yet raise it at room temperature, by bringing the Curie point nearer. No such permittivity has a check against measurements. Of the checks against measurements that bear on such cells, r²SCAN+rVV10 passed 1 and missed 4, as the members' records say. It missed the check of changes with doping and alloying. A doped cell is one arrangement in one shape of cell, either of which can decide the sign of a change. Undoped rutile TiO₂ is much too soft here. Its permittivity in r²SCAN+rVV10 is about 270 along a and 440 along c, against a measured 90 and 167 at room temperature, and 115 and 251 at 4 K (Samara and Peercy). So it probably turns polar too readily with strain or dopants. In PBEsol even the stress-free crystal distorts, by its vibration at (½, ½, ¼), which the real one doesn't."], "members": [{"member": "IrO₂", "note": "By formal charges, its ions' shifts give a polarisation in µC/cm² of 9 in r²SCAN+rVV10, 9.6 in PBEsol and 7.7 in the LDA. Since the film keeps the shear of its dopants' order, lengths in its plane differ by up to 1.4% in r²SCAN+rVV10 from those of an unsheared film on that electrode, whose permittivity could differ by tens of percent. Its own record lists a doubt.", "r²SCAN+rVV10": 9.0, "PBEsol": 6.5, "LDA": 9.3}, {"member": "MoO₂", "note": "By formal charges, its ions' shifts give a polarisation in µC/cm² of 22.6 in r²SCAN+rVV10, 23.6 in PBEsol and 20.9 in the LDA. Since the film keeps the shear of its dopants' order, lengths in its plane differ by up to 1.4% in r²SCAN+rVV10 from those of an unsheared film on that electrode, whose permittivity could differ by tens of percent. Its own record lists a doubt.", "r²SCAN+rVV10": 14.0, "PBEsol": 13.4, "LDA": 13.0}, {"member": "RuO₂", "note": "By formal charges, its ions' shifts give a polarisation in µC/cm² of 8.7 in r²SCAN+rVV10, 9.3 in PBEsol and 7.4 in the LDA. Since the film keeps the shear of its dopants' order, lengths in its plane differ by up to 1.4% in r²SCAN+rVV10 from those of an unsheared film on that electrode, whose permittivity could differ by tens of percent. Its own record lists a doubt.", "r²SCAN+rVV10": 9.7, "PBEsol": 7.6, "LDA": 10.2}, {"member": "SnO₂", "note": "By formal charges, its ions' shifts give a polarisation in µC/cm² of 21.8 in r²SCAN+rVV10, 24.2 in PBEsol and 21.5 in the LDA. Since the film keeps the shear of its dopants' order, lengths in its plane differ by up to 1.4% in r²SCAN+rVV10 from those of an unsheared film on that electrode, whose permittivity could differ by tens of percent. Its own record lists a doubt.", "r²SCAN+rVV10": 12.2, "PBEsol": 11.1, "LDA": 12.4}], "agreement": {"margin": 0.4, "all methods": {"on_each_member's_sign": {"agree": 4, "disagree": 0}, "on_each_pair's_order": {"agree": 6, "disagree": 0}}, "PBEsol against r²SCAN+rVV10": {"on_each_member's_sign": {"agree": 4, "disagree": 0}, "on_each_pair's_order": {"agree": 6, "disagree": 0}, "mean_difference": -1.57, "mean_absolute_difference_as_percent_of_the_mean_size": 14.0, "mean_absolute_difference_in_changes_between_members_as_percent_of_their_mean_size": 38.3}, "LDA against r²SCAN+rVV10": {"on_each_member's_sign": {"agree": 4, "disagree": 0}, "on_each_pair's_order": {"agree": 6, "disagree": 0}, "mean_difference": 0.0, "mean_absolute_difference_as_percent_of_the_mean_size": 4.5, "mean_absolute_difference_in_changes_between_members_as_percent_of_their_mean_size": 26.3}}}, {"quantity": "the permittivity between fields of ±1 MV/cm normal to the film", "methods_and_checks": ["DFT in VASP at 0 K, in small ordered cells, from structures that the learned potential PET-MAD proposed. Each functional has its own relaxations. Of the checks against measurements that bear on such cells, r²SCAN+rVV10 passed none and missed 1, as the members' records say. A doped cell is one arrangement in one shape of cell, either of which can decide the sign of a change."], "members": [{"member": "IrO₂", "note": "Since the film keeps the shear of its dopants' order, lengths in its plane differ by up to 1.4% in r²SCAN+rVV10 from those of an unsheared film on that electrode, whose permittivity could differ by tens of percent. Its own record lists a doubt.", "r²SCAN+rVV10": 124.0, "PBEsol": 156.0, "LDA": 114.0}, {"member": "MoO₂", "note": "Since the film keeps the shear of its dopants' order, lengths in its plane differ by up to 1.4% in r²SCAN+rVV10 from those of an unsheared film on that electrode, whose permittivity could differ by tens of percent. Its own record lists a doubt.", "r²SCAN+rVV10": 69.2, "PBEsol": 74.3, "LDA": 77.0}, {"member": "RuO₂", "note": "Since the film keeps the shear of its dopants' order, lengths in its plane differ by up to 1.4% in r²SCAN+rVV10 from those of an unsheared film on that electrode, whose permittivity could differ by tens of percent. Its own record lists a doubt.", "r²SCAN+rVV10": 118.0, "PBEsol": 151.0, "LDA": 111.0}, {"member": "SnO₂", "note": "Since the film keeps the shear of its dopants' order, lengths in its plane differ by up to 1.4% in r²SCAN+rVV10 from those of an unsheared film on that electrode, whose permittivity could differ by tens of percent. Its own record lists a doubt.", "r²SCAN+rVV10": 72.0, "PBEsol": 66.1, "LDA": 71.8}], "agreement": {"margin": 3.4, "all methods": {"on_each_member's_sign": {"agree": 4, "disagree": 0}, "on_each_pair's_order": {"agree": 4, "disagree": 0, "too_close_to_tell": 2}}, "PBEsol against r²SCAN+rVV10": {"on_each_member's_sign": {"agree": 4, "disagree": 0}, "on_each_pair's_order": {"agree": 5, "disagree": 0, "too_close_to_tell": 1}, "mean_difference": 16.0, "mean_absolute_difference_as_percent_of_the_mean_size": 19.8, "mean_absolute_difference_in_changes_between_members_as_percent_of_their_mean_size": 68.3}, "LDA against r²SCAN+rVV10": {"on_each_member's_sign": {"agree": 4, "disagree": 0}, "on_each_pair's_order": {"agree": 4, "disagree": 0, "too_close_to_tell": 2}, "mean_difference": -2.35, "mean_absolute_difference_as_percent_of_the_mean_size": 6.5, "mean_absolute_difference_in_changes_between_members_as_percent_of_their_mean_size": 28.6}}}, {"quantity": "the gap, in eV", "methods_and_checks": ["DFT in VASP at 0 K, in small ordered cells, from structures that the learned potential PET-MAD proposed. Each functional has its own relaxations, but for the hybrids and any G₀W₀, which are on the r²SCAN+rVV10 structures. Of the checks against measurements that bear on such cells, HSE06 passed 1 and missed none, as the members' records say. A doped cell is one arrangement in one shape of cell, either of which can decide the sign of a change."], "members": [{"member": "IrO₂", "note": "Since the film keeps the shear of its dopants' order, lengths in its plane differ by up to 1.4% in r²SCAN+rVV10 from those of an unsheared film on that electrode, whose permittivity could differ by tens of percent. Its own record lists a doubt.", "r²SCAN+rVV10": 2.59, "PBEsol": 2.23, "LDA": 2.24, "HSE06": 3.78, "dielectric-dependent hybrid": 3.54}, {"member": "MoO₂", "note": "Since the film keeps the shear of its dopants' order, lengths in its plane differ by up to 1.4% in r²SCAN+rVV10 from those of an unsheared film on that electrode, whose permittivity could differ by tens of percent. Its own record lists a doubt.", "r²SCAN+rVV10": 2.65, "PBEsol": 2.31, "LDA": 2.22, "HSE06": 3.85, "dielectric-dependent hybrid": 3.75}, {"member": "RuO₂", "note": "Since the film keeps the shear of its dopants' order, lengths in its plane differ by up to 1.4% in r²SCAN+rVV10 from those of an unsheared film on that electrode, whose permittivity could differ by tens of percent. Its own record lists a doubt.", "r²SCAN+rVV10": 2.6, "PBEsol": 2.24, "LDA": 2.26, "HSE06": 3.8, "dielectric-dependent hybrid": 3.55}, {"member": "SnO₂", "note": "Since the film keeps the shear of its dopants' order, lengths in its plane differ by up to 1.4% in r²SCAN+rVV10 from those of an unsheared film on that electrode, whose permittivity could differ by tens of percent. Its own record lists a doubt.", "r²SCAN+rVV10": 2.66, "PBEsol": 2.38, "LDA": 2.27, "HSE06": 3.87, "dielectric-dependent hybrid": 3.77}], "agreement": {"margin": 0.02, "all methods": {"on_each_member's_sign": {"agree": 4, "disagree": 0}, "on_each_pair's_order": {"agree": 1, "disagree": 1, "too_close_to_tell": 4}}, "PBEsol against r²SCAN+rVV10": {"on_each_member's_sign": {"agree": 4, "disagree": 0}, "on_each_pair's_order": {"agree": 4, "disagree": 0, "too_close_to_tell": 2}, "mean_difference": -0.335, "mean_absolute_difference_as_percent_of_the_mean_size": 12.8, "mean_absolute_difference_in_changes_between_members_as_percent_of_their_mean_size": 100.0}, "LDA against r²SCAN+rVV10": {"on_each_member's_sign": {"agree": 4, "disagree": 0}, "on_each_pair's_order": {"agree": 1, "disagree": 1, "too_close_to_tell": 4}, "mean_difference": -0.377, "mean_absolute_difference_as_percent_of_the_mean_size": 14.4, "mean_absolute_difference_in_changes_between_members_as_percent_of_their_mean_size": 119.2}, "HSE06 against r²SCAN+rVV10": {"on_each_member's_sign": {"agree": 4, "disagree": 0}, "on_each_pair's_order": {"agree": 4, "disagree": 0, "too_close_to_tell": 2}, "mean_difference": 1.2, "mean_absolute_difference_as_percent_of_the_mean_size": 45.7, "mean_absolute_difference_in_changes_between_members_as_percent_of_their_mean_size": 23.1}, "dielectric-dependent hybrid against r²SCAN+rVV10": {"on_each_member's_sign": {"agree": 4, "disagree": 0}, "on_each_pair's_order": {"agree": 4, "disagree": 0, "too_close_to_tell": 2}, "mean_difference": 1.03, "mean_absolute_difference_as_percent_of_the_mean_size": 39.1, "mean_absolute_difference_in_changes_between_members_as_percent_of_their_mean_size": 242.3}}}]}